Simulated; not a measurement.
{"series": "Guests making the same hops into vacancies of amorphous W₅₀Si₂₀N₃₀, in which only the guest changes", "guest": "Ir", "host": "amorphous W₅₀Si₂₀N₃₀", "what": "One Ir atom on a site of W, hopping into a vacancy of that site's element beside it. A real glass needn't diffuse by vacancies, which can close up, above all when it's warm.", "method": "Plane-wave PAW DFT in our DFT code, in neutral cells at the host's own lattice, with a Gaussian smearing of 0.1 eV and no vibrational terms. r²SCAN relaxed the atoms to about 0.025 eV/Å, and ran climbing-image elastic bands to 0.06, at the one k-point (¼, ¼, ¼) and without the program's default test that a top has only one unstable direction. Its energies are single points with a search for lower electronic states, on a shifted 2×2×2 mesh, with a smooth cutoff centred on 570 eV, and are extrapolated to no smearing. PBEsol and RPBE have the same structures, scaled to the host's volume in that functional, with no relaxation or search of their own, so a very low barrier can come out negative. They start from r²SCAN's state, or for a foreign guest from V to Ni afresh, with a moment on it.", "search": "The learned potential PET-MAD-S 1.6 tried 24 random vacancies, each with up to three of its nearest like atoms. 24 stayed open at both ends of a hop with a barrier, and each took its easiest such hop. r²SCAN ran 12 of them for the host's own atom, and these are among those that it confirmed. So they aren't a fair sample of all its sites, and probably favour that atom over a guest. A guest starts from that atom's band. The potential also relaxed three bowed paths for it, and r²SCAN ran the lowest that went another way, if that was about as low. Other neighbours' hops, and the vacancy's way back round the guest, weren't tried.", "definitions": "The substitution energy is that of exchanging a host atom for the guest, with both elements as reservoirs. It and the binding count from any lower state to which the host relaxed once its atom was put back (host_settled_by_eV). A vacancy's formation energy is against its own element too. The binding is positive where the guest makes the vacancy cheaper to form. The barrier is the path's top over its start. The activation over the host's own atom is the guest's barrier, less that atom's on the same hop and less the binding. An element's reference is its crystal, relaxed in each functional: face-centred cubic Ir; body-centred cubic W. A rate is (kT/h) exp(−barrier/kT), with that prefactor assumed, for a guest that is already at the start. It ignores the hop back, and so is no rate of diffusion. Neighbours lie within 0.45 Å of the sum of the two covalent radii. Charges and volumes are Bader's, and are null where the program warned of unstable basins at or beside the guest, and for Be, whose charges proved erratic. Moments are Hirshfeld's, and in a host that is otherwise no magnet a small one on the cell alone may be an artefact. atoms_near lists those within 3.6 Å of the guest, by their x, y and z from it in Å. band is at the one k-point, and gives each image's distance of the guest from its start in Å, and its energy in eV. Of the other bands, an unfinished one was usually stopped as too high, so its top is no saddle, and one to no well ends under 0.05 eV below its top. band's_warnings are the program's own codes. estimated_change_at_a_relaxed_volume_eV comes from the pressures and the bulk modulus, and isn't included in any value.", "lab_check": "This sort of host hasn't been checked. In metallic glasses, changes between guests in the main method's mean activation over the host's own atom missed those in measured activation energies of diffusion by 105% of their size.", "known_errors": "Sites differ, and one guest's barriers in one host scatter by a median 60% of their mean. A missed path leaves a barrier too high. Twice as many bowed paths from another seed moved 48 barriers by a mean of 0.000 eV (0.0% of their mean size). Going from the one k-point to the mesh moved 1309 barriers of voids and vacancies by a mean of 0.05 eV (5% of their mean size), and a 3×3×3 mesh then moved 16 voids' barriers by a mean of 0.02 eV (1% of their mean size). VASP's r²SCAN, on the same structures, differed from 23 barriers by a mean of 0.005 eV (0.5% of their mean size). The test of a top's order left 13 voids' barriers unchanged, 12 of them in metallic glasses. Three more, in trial cells of nitrides, gave no comparison, as the repeat found a lower start. No larger cell was tried.", "note": "These cells have only 0.4 to 0.9 N beside each Si, against 2.2 to 3.2 in our W–Si–N glasses with more N. So fast a quench may leave too few Si–N bonds, and the effect on these values is untested.", "the_host": {"cells": "3 periodic cells with no surface, chosen from four or five for a low energy and no strong Bragg peak, though so small a cell can be partly ordered or demixed. Learned potentials quenched them from the melt (NEP89, under 1 GPa, at about 8 and 30 K/ps; PET-MAD-S 1.6 at about 200 K/ps), with springs to keep hot anions from pairing. The learned PET-MAD-S 1.6 annealed each briefly and kept whichever of 340 or more local disturbances, swaps of unlike atoms among them, lowered it, and r²SCAN relaxed it to about zero stress. Such a glass can still settle further, and a deposited film can be more porous, less pure or crystalline.", "atoms_in_a_cell": {"N": 33, "Si": 22, "W": 55}, "in_r²SCAN_without_spin": {"density_g_cm3": 13.04, "one_cell's_rough_bulk_modulus_GPa": 250, "states_at_the_Fermi_level_per_eV_and_atom": 0.35, "mean_Bader_charges_e": {"N": -1.6, "Si": 0.22, "W": 0.87}}}, "over_the_hops": {"on_W_sites": {"substitution_energy_eV": {"count": 4, "mean": {"r²SCAN": 0.55, "PBEsol": 0.67, "RPBE": 0.5}, "r²SCAN's_range": [-0.26, 1.3], "r²SCAN's_standard_error": 0.36, "methods'_agreement_beyond_0.05_eV": {"on_each_member's_sign": {"agree": 3, "disagree": 0, "too_close_to_tell": 1}, "on_each_pair's_order": {"agree": 6, "disagree": 0}}}, "binding_to_the_vacancy_eV": {"count": 3, "mean": {"r²SCAN": 0.35, "PBEsol": 0.24, "RPBE": 0.27}, "r²SCAN's_range": [0.2, 0.52], "r²SCAN's_standard_error": 0.09, "methods'_agreement_beyond_0.05_eV": {"on_each_member's_sign": {"agree": 3, "disagree": 0}, "on_each_pair's_order": {"agree": 0, "disagree": 1, "too_close_to_tell": 2}}}, "barrier_eV": {"count": 3, "mean": {"r²SCAN": 0.87, "PBEsol": 0.75, "RPBE": 0.74}, "r²SCAN's_range": [0.39, 1.81], "r²SCAN's_standard_error": 0.47, "methods'_agreement_beyond_0.05_eV": {"on_each_member's_sign": {"agree": 3, "disagree": 0}, "on_each_pair's_order": {"agree": 2, "disagree": 0, "too_close_to_tell": 1}}}, "activation_over_the_host's_own_atom_eV": {"count": 3, "mean": {"r²SCAN": -0.94, "PBEsol": -0.98, "RPBE": -0.91}, "r²SCAN's_range": [-1.39, -0.69], "r²SCAN's_standard_error": 0.23, "methods'_agreement_beyond_0.05_eV": {"on_each_member's_sign": {"agree": 3, "disagree": 0}, "on_each_pair's_order": {"agree": 2, "disagree": 0, "too_close_to_tell": 1}}}}}, "hops": [{"hop": 1, "cell": 1, "between_sites_of": "W", "doubts": ["Some of these results are doubtful; see the notes after them."], "barrier_eV": {"r²SCAN": 0.4, "PBEsol": 0.22, "RPBE": 0.28}, "end_over_start_eV": {"r²SCAN": -0.45, "PBEsol": -0.52, "RPBE": -0.49}, "substitution_energy_eV": {"r²SCAN": 1.0, "PBEsol": 0.97, "RPBE": 0.87}, "binding_to_the_vacancy_eV": {"r²SCAN": 0.52, "PBEsol": 0.17, "RPBE": 0.33}, "activation_over_the_host's_own_atom_eV": {"r²SCAN": -0.73, "PBEsol": -0.67, "RPBE": -0.65}, "barrier_of_the_host's_own_atom_eV": {"r²SCAN": 0.62, "PBEsol": 0.72, "RPBE": 0.6}, "vacancy's_formation_energy_with_no_guest_eV": {"r²SCAN": 0.87, "PBEsol": 1.11, "RPBE": 0.58}, "log10_of_the_hop's_rate_per_s": {"100 °C": {"r²SCAN": 7.5, "PBEsol": 9.9, "RPBE": 9.1, "spread": 2.4}, "400 °C": {"r²SCAN": 10.1, "PBEsol": 11.5, "RPBE": 11.1, "spread": 1.4}}, "host_settled_by_eV": {"r²SCAN": 1.08}, "in_r²SCAN": {"with_no_vacancy": {"distance_from_the_site_Å": 0.5, "neighbours": {"N": {"count": 3, "shortest_Å": 2.07, "mean_Å": 2.33}, "Si": {"count": 2, "shortest_Å": 2.37, "mean_Å": 2.62}, "W": {"count": 5, "shortest_Å": 2.57, "mean_Å": 2.88}}, "charge_e": -0.46, "volume_Å³": 18.0, "moment_μB": 0.0}, "at_the_start": {"neighbours": {"N": {"count": 4, "shortest_Å": 2.11, "mean_Å": 2.17}, "Si": {"count": 2, "shortest_Å": 2.4, "mean_Å": 2.62}, "W": {"count": 4, "shortest_Å": 2.79, "mean_Å": 3.06}}, "charge_e": 0.16, "volume_Å³": 18.3, "moment_μB": 0.0, "atoms_near": "N -2.01 -0.45 -0.45; N -0.49 1.59 -1.39; N 2.18 0.13 -0.13; N 0.75 -1.47 1.50; Si 0.75 -1.44 -1.77; W 1.78 2.15 0.12; Si 2.29 -1.53 0.68; W -2.30 1.60 -0.46; Si -0.03 0.88 -2.93; N 1.93 -2.41 -0.85; W -1.83 -2.54 -0.92; W 2.46 0.51 -2.19; N 0.26 3.30 0.53; N -1.28 1.59 2.90; N -0.84 -3.42 0.68"}, "at_the_top": {"neighbours": {"N": {"count": 3, "shortest_Å": 2.02, "mean_Å": 2.24}, "W": {"count": 6, "shortest_Å": 2.66, "mean_Å": 3.04}}, "charge_e": 0.09, "volume_Å³": 20.5, "moment_μB": 0.0, "atoms_near": "N 1.62 -1.14 0.41; N -1.20 0.02 -1.80; N -0.43 1.94 1.57; W -2.62 -0.36 -0.33; W -0.85 -1.98 -2.01; W -1.40 2.03 -1.72; W 1.92 -0.59 2.32; N 0.11 -3.10 -0.52; W -1.38 -2.73 0.81; Si 3.05 -1.07 -0.57; N -2.87 0.36 1.57; N 3.00 0.51 -1.37; W 1.65 2.31 1.85; N 0.45 2.21 -2.58; W 1.33 -3.08 1.23; W -2.62 2.22 1.00"}, "moving_most_across_the_top": "the guest", "at_the_end": {"neighbours": {"N": {"count": 3, "shortest_Å": 2.07, "mean_Å": 2.1}, "W": {"count": 7, "shortest_Å": 2.72, "mean_Å": 3.07}}, "charge_e": 0.21, "volume_Å³": 18.9, "moment_μB": 0.0}, "jump_Å": 2.66, "neighbours_left_behind": 9, "other_atoms_that_moved_over_1_Å": [], "band": [[0.0, 0.0], [0.1, 0.08], [0.9, 0.04], [1.2, 0.25], [1.6, 0.46], [1.9, -0.21], [2.2, -0.11], [2.7, -0.41]], "other_bands'_tops_eV": ["0.72"], "moved_with_spin": false, "rise_in_the_cell's_pressure_from_start_to_top_GPa": -0.5, "estimated_change_at_a_relaxed_volume_eV": {"barrier": 0.0}}, "notes_on_the_results": {"doubts": ["The host settled by 1.1 eV around this guest, so its cell is no longer quite the one that other guests met."]}}, {"hop": 2, "cell": 2, "between_sites_of": "W", "doubts": ["Some of these results are doubtful; see the notes after them."], "barrier_eV": {"r²SCAN": 1.81, "PBEsol": 1.51, "RPBE": 1.69}, "end_over_start_eV": {"r²SCAN": 1.74, "PBEsol": 1.42, "RPBE": 1.59}, "substitution_energy_eV": {"r²SCAN": 0.15, "PBEsol": 0.32, "RPBE": 0.12}, "binding_to_the_vacancy_eV": {"r²SCAN": 0.34, "PBEsol": 0.35, "RPBE": 0.27}, "activation_over_the_host's_own_atom_eV": {"r²SCAN": -0.69, "PBEsol": -0.76, "RPBE": -0.66}, "barrier_of_the_host's_own_atom_eV": {"r²SCAN": 2.16, "PBEsol": 1.92, "RPBE": 2.09}, "vacancy's_formation_energy_with_no_guest_eV": {"r²SCAN": 1.07, "PBEsol": 1.34, "RPBE": 0.92}, "log10_of_the_hop's_rate_per_s": {"100 °C": {"r²SCAN": -11.5, "PBEsol": -7.5, "RPBE": -10.0, "spread": 4.0}, "400 °C": {"r²SCAN": -0.4, "PBEsol": 1.9, "RPBE": 0.5, "spread": 2.3}}, "in_r²SCAN": {"with_no_vacancy": {"distance_from_the_site_Å": 0.3, "neighbours": {"N": {"count": 1, "shortest_Å": 2.04, "mean_Å": 2.04}, "Si": {"count": 3, "shortest_Å": 2.43, "mean_Å": 2.51}, "W": {"count": 8, "shortest_Å": 2.68, "mean_Å": 3.0}}, "charge_e": -1.02, "volume_Å³": 18.9, "moment_μB": 0.0}, "at_the_start": {"neighbours": {"N": {"count": 1, "shortest_Å": 2.12, "mean_Å": 2.12}, "Si": {"count": 3, "shortest_Å": 2.44, "mean_Å": 2.49}, "W": {"count": 8, "shortest_Å": 2.68, "mean_Å": 3.04}}, "charge_e": -1.0, "volume_Å³": 19.5, "moment_μB": 0.0, "atoms_near": "N 1.89 0.91 -0.29; Si -0.36 -0.79 -2.29; Si -0.86 -2.28 0.35; Si -2.06 1.15 1.02; W 1.37 -1.46 1.78; W -2.49 -0.56 -0.83; W -0.03 1.30 2.58; W 1.39 -2.26 -1.25; W 1.39 2.84 0.01; W -1.92 -0.85 2.38; Si 2.72 0.81 -1.82; W 2.75 0.97 1.70; Si -0.91 3.16 0.81; W -2.09 2.44 -1.29; N 2.74 -0.97 -1.95"}, "at_the_top": {"neighbours": {"N": {"count": 2, "shortest_Å": 2.31, "mean_Å": 2.44}, "Si": {"count": 1, "shortest_Å": 2.4, "mean_Å": 2.4}, "W": {"count": 8, "shortest_Å": 2.55, "mean_Å": 2.93}}, "charge_e": -0.97, "volume_Å³": 19.6, "moment_μB": 0.0, "atoms_near": "N 0.07 -1.00 -2.08; Si 1.72 -1.34 0.99; W 1.88 0.03 -1.72; N -2.46 -0.37 -0.60; W 0.57 0.72 2.56; W -1.14 2.35 0.89; W 2.00 1.89 0.44; W 0.10 2.61 -1.41; N 0.96 -1.27 2.60; W 0.65 -2.75 -1.22; Si -1.30 -2.93 0.40; W -3.03 0.45 1.19; W -1.95 -1.62 -2.14; N 2.14 2.07 -1.72; W -0.40 0.63 -3.42; W -2.74 1.34 -1.78; N 1.70 -3.11 0.64"}, "moving_most_across_the_top": "Si, 4.5 Å from the guest", "at_the_end": {"neighbours": {"N": {"count": 1, "shortest_Å": 2.06, "mean_Å": 2.06}, "Si": {"count": 1, "shortest_Å": 2.38, "mean_Å": 2.38}, "W": {"count": 9, "shortest_Å": 2.54, "mean_Å": 3.0}}, "charge_e": -0.91, "volume_Å³": 19.5, "moment_μB": 0.0}, "jump_Å": 3.39, "neighbours_left_behind": 10, "other_atoms_that_moved_over_1_Å": [], "band": [[0.0, 0.0], [0.3, 0.43], [1.1, 1.3], [1.7, 1.22], [2.0, 0.81], [2.2, 0.76], [2.5, 1.09], [3.2, 1.03], [3.3, 1.71], [3.3, 1.84], [3.4, 1.77]], "other_bands'_tops_eV": ["2.46"], "moved_with_spin": false, "rise_in_the_cell's_pressure_from_start_to_top_GPa": -0.74, "estimated_change_at_a_relaxed_volume_eV": {"barrier": -0.03}}, "notes_on_the_results": {"doubts": ["The motion across the top is chiefly that of other atoms, so the barrier of the hopping atom's own step may differ."]}}, {"hop": 3, "cell": 2, "between_sites_of": "W", "no_barrier": "The guest hardly rests at its start, as its path rises by under 0.05 eV, on the band or in the single points.", "no_binding": "The pair falls from its start with hardly any barrier, so that is no resting place.", "substitution_energy_eV": {"r²SCAN": 1.3, "PBEsol": 1.41, "RPBE": 1.17}, "barrier_of_the_host's_own_atom_eV": {"r²SCAN": 0.49, "PBEsol": 0.6, "RPBE": 0.44}, "in_r²SCAN": {"with_no_vacancy": {"distance_from_the_site_Å": 0.8, "neighbours": {"N": {"count": 3, "shortest_Å": 1.99, "mean_Å": 2.11}, "W": {"count": 7, "shortest_Å": 2.57, "mean_Å": 2.99}}, "charge_e": 0.09, "volume_Å³": 17.5, "moment_μB": 0.0}, "at_the_start": {"neighbours": {"N": {"count": 2, "shortest_Å": 1.94, "mean_Å": 1.97}, "W": {"count": 6, "shortest_Å": 2.64, "mean_Å": 2.96}}, "charge_e": 0.07, "volume_Å³": 19.7, "moment_μB": 0.0}}}, {"hop": 4, "cell": 3, "between_sites_of": "W", "barrier_eV": {"r²SCAN": 0.39, "PBEsol": 0.51, "RPBE": 0.26}, "end_over_start_eV": {"r²SCAN": -0.46, "PBEsol": -0.3, "RPBE": -0.41}, "substitution_energy_eV": {"r²SCAN": -0.26, "PBEsol": -0.04, "RPBE": -0.18}, "binding_to_the_vacancy_eV": {"r²SCAN": 0.2, "PBEsol": 0.21, "RPBE": 0.22}, "activation_over_the_host's_own_atom_eV": {"r²SCAN": -1.39, "PBEsol": -1.52, "RPBE": -1.41}, "barrier_of_the_host's_own_atom_eV": {"r²SCAN": 1.58, "PBEsol": 1.82, "RPBE": 1.44}, "vacancy's_formation_energy_with_no_guest_eV": {"PBEsol": 1.72, "RPBE": 1.43}, "log10_of_the_hop's_rate_per_s": {"100 °C": {"r²SCAN": 7.6, "PBEsol": 6.0, "RPBE": 9.4, "spread": 3.4}, "400 °C": {"r²SCAN": 10.2, "PBEsol": 9.3, "RPBE": 11.2, "spread": 1.9}}, "in_r²SCAN": {"with_no_vacancy": {"distance_from_the_site_Å": 0.5, "neighbours": {"N": {"count": 1, "shortest_Å": 2.06, "mean_Å": 2.06}, "Si": {"count": 3, "shortest_Å": 2.34, "mean_Å": 2.4}, "W": {"count": 7, "shortest_Å": 2.79, "mean_Å": 3.07}}, "charge_e": -1.02, "volume_Å³": 19.6, "moment_μB": 0.0}, "at_the_start": {"neighbours": {"N": {"count": 1, "shortest_Å": 2.09, "mean_Å": 2.09}, "Si": {"count": 3, "shortest_Å": 2.36, "mean_Å": 2.43}, "W": {"count": 7, "shortest_Å": 2.82, "mean_Å": 3.06}}, "charge_e": -0.99, "volume_Å³": 19.9, "moment_μB": 0.0}, "at_the_top": {"neighbours": {"N": {"count": 1, "shortest_Å": 2.55, "mean_Å": 2.55}, "Si": {"count": 3, "shortest_Å": 2.33, "mean_Å": 2.42}, "W": {"count": 5, "shortest_Å": 2.77, "mean_Å": 3.0}}, "charge_e": -1.19, "volume_Å³": 22.2, "moment_μB": 0.0}, "moving_most_across_the_top": "the guest", "at_the_end": {"neighbours": {"N": {"count": 1, "shortest_Å": 2.23, "mean_Å": 2.23}, "Si": {"count": 2, "shortest_Å": 2.3, "mean_Å": 2.44}, "W": {"count": 9, "shortest_Å": 2.7, "mean_Å": 3.0}}, "charge_e": -1.15, "volume_Å³": 20.6, "moment_μB": 0.0}, "jump_Å": 2.72, "neighbours_left_behind": 6, "other_atoms_that_moved_over_1_Å": [], "band": [[0.0, 0.0], [0.0, -0.04], [0.1, 0.05], [0.7, 0.38], [1.2, 0.34], [1.6, 0.33], [1.7, 0.29], [1.8, 0.28], [2.1, 0.16], [2.5, -0.32], [2.7, -0.44]], "band's_warnings": ["neb_end_point"], "moved_with_spin": false, "rise_in_the_cell's_pressure_from_start_to_top_GPa": 0.41, "estimated_change_at_a_relaxed_volume_eV": {"barrier": 0.01}}}], "run_times": ["r²SCAN relaxations and elastic bands in our DFT code, for a hop into a vacancy, 4 runs (109 atoms): 31 to 70 s each on one H200.", "searches for lower electronic states, and single points in r²SCAN, PBEsol and RPBE, in our DFT code, 11 runs (109 to 110 atoms): 805 to 3,327 s each on 16 vCPUs (AMD EPYC, Intel Xeon).", "a search for paths on the learned potential PET-MAD-S 1.6, 4 runs (109 atoms): 546 to 953 s each on 4 vCPUs (AMD EPYC).", "r²SCAN relaxations and elastic bands in our DFT code, for a hop into a vacancy, 4 runs (109 atoms): 789 to 1,501 s each on 16 vCPUs (AMD EPYC, Intel Xeon).", "searches for lower electronic states, and single points in r²SCAN, PBEsol and RPBE, in our DFT code, 5 runs (109 to 110 atoms): 33 to 86 s each on one H200.", "r²SCAN relaxations in our DFT code, of a guest on the host's site, 4 runs (110 atoms): 171 to 384 s each on 8 vCPUs (AMD EPYC).", "r²SCAN relaxation of an element's crystal in our DFT code, 2 runs (1 atoms): 9 to 20 s each on 8 vCPUs (AMD EPYC).", "PBEsol relaxation of an element's crystal in our DFT code, 2 runs (1 atoms): 7 to 20 s each on 8 vCPUs (AMD EPYC).", "RPBE relaxation of an element's crystal in our DFT code, 2 runs (1 atoms): 7 to 13 s each on 8 vCPUs (AMD EPYC)."]}